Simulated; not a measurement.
{"material": "amorphous Si₉₅B₅ oxynitride with 20% N", "nominal_atomic_percent": {"B": 1.79, "N": 12.85, "O": 51.38, "Si": 33.98}, "how_its_cells_were_made": "The learned potential PET-MAD-S 1.6 cooled 6 melts of about 99 atoms (starting temperature 4200 to 4500 K) at 120 K/ps, with its pressure corrected to DFT's, to 45% of their starting temperature, and then to 300 K in a few ps. VASP, in r²SCAN+rVV10 without spin, then relaxed each glass's atoms and volume at 0 K. Springs kept the hot anions from pairing. So fast a quench leaves more disorder than a real glass has, and the composition may really crystallise or unmix.", "cell": "Number 4 of 6. One cell's values scatter about the glass's.", "atoms_in_the_cell": {"B": 2, "N": 14, "O": 52, "Si": 35}, "structure": {"method": "A learned potential's quench, last relaxed in r²SCAN+rVV10 by our DFT code.", "cubic_cell_side_angstrom": 11.494, "positions_angstrom": {"B": [[4.65, 4.57, 10.16], [6.92, 9.62, 10.05]], "N": [[10.03, 10.24, 1.44], [3.08, 7.43, 8.05], [10.68, 5.25, 11.06], [3.24, 6.11, 2.37], [5.09, 7.38, 3.4], [0.94, 7.33, 1.55], [7.54, 8.26, 2.16], [7.43, 10.53, 6.38], [6.49, 9.67, 4.1], [0.88, 2.11, 5.8], [0.66, 9.48, 2.84], [9.31, 9.98, 3.83], [1.11, 9.79, 0.0], [10.39, 7.71, 9.48]], "O": [[0.75, 4.81, 5.63], [1.84, 4.86, 0.49], [11.4, 0.41, 3.71], [8.24, 3.41, 8.23], [6.31, 4.78, 2.06], [5.52, 5.1, 11.06], [6.12, 2.7, 3.63], [2.85, 6.34, 5.1], [0.66, 3.01, 10.51], [5.34, 11.49, 8.17], [0.99, 9.22, 8.64], [3.59, 5.32, 9.74], [3.78, 9.78, 3.77], [2.45, 7.79, 10.52], [3.18, 8.73, 1.52], [7.6, 7.25, 4.76], [11.36, 0.7, 0.11], [7.67, 0.6, 4.14], [10.13, 3.47, 6.52], [5.15, 0.43, 3.34], [2.3, 11.48, 4.92], [7.09, 1.7, 9.78], [7.73, 9.99, 9.04], [4.85, 4.84, 4.32], [4.53, 10.35, 6.13], [5.54, 9.98, 1.6], [8.69, 0.73, 7.95], [8.44, 5.56, 6.65], [10.25, 5.15, 8.46], [8.03, 4.49, 0.02], [5.56, 9.74, 10.04], [0.56, 5.07, 2.76], [7.5, 4.68, 4.4], [3.13, 10.37, 9.59], [4.82, 3.27, 9.71], [10.02, 7.71, 2.62], [6.06, 2.7, 0.43], [9.9, 9.83, 7.63], [0.79, 7.19, 6.77], [7.42, 9.09, 11.21], [4.76, 0.76, 10.54], [1.09, 5.71, 9.58], [5.76, 1.14, 5.82], [0.53, 7.19, 4.3], [10.45, 10.35, 10.06], [2.21, 9.24, 6.09], [9.86, 5.76, 4.45], [10.7, 3.36, 4.01], [5.32, 7.57, 0.71], [9.79, 1.99, 9.84], [9.5, 4.93, 2.09], [10.13, 2.92, 0.71]], "Si": [[1.24, 6.32, 5.46], [10.53, 4.79, 3.31], [3.97, 6.14, 3.94], [2.0, 9.31, 10.09], [4.65, 10.97, 9.55], [9.07, 9.0, 2.35], [0.76, 4.59, 10.84], [5.2, 10.33, 3.17], [8.45, 1.97, 8.95], [7.87, 10.54, 4.65], [1.88, 8.24, 7.33], [6.19, 4.28, 3.6], [6.43, 8.75, 0.96], [1.58, 8.92, 1.42], [11.39, 3.4, 5.51], [8.37, 5.85, 5.06], [8.47, 10.63, 7.75], [9.55, 4.44, 0.56], [1.65, 5.82, 1.8], [10.79, 10.56, 3.03], [5.8, 11.21, 6.64], [4.18, 7.48, 1.88], [10.67, 9.19, 8.93], [6.67, 8.02, 3.68], [5.68, 2.09, 10.46], [6.19, 1.26, 4.25], [2.68, 6.59, 9.39], [11.04, 10.59, 0.05], [9.25, 4.41, 7.46], [10.76, 6.17, 9.59], [10.87, 2.11, 11.01], [3.21, 10.18, 5.23], [6.51, 4.27, 0.55], [0.09, 7.85, 2.94], [1.0, 0.88, 4.82]]}}, "density": {"method": "The volume that VASP's r²SCAN+rVV10 gave after the learned potential's quench.", "known_error": "It was 4% from the measured density (root mean square) in 45 oxide glasses and dense films.", "caution": "Some of these results are doubtful; see the notes after them.", "g_per_cm3": 2.22, "notes_on_the_results": {"caution": ["In this cell, 8.7% of the volume lies over 2.2 Å from any atom, where another cell of this glass has 1%. Such holes can put the density, the conductivity and the dielectric constants far under a dense film's."]}}, "thermal_conductivity": {"method": "Calculated by the harmonic theory of Allen and Feldman, in r²SCAN+rVV10 without spin, by our plane-wave PAW DFT code. That relaxed the cell's atoms again at its volume, to 0.003 eV/Å, and found its force constants by perturbation theory, at 500 eV and Γ. They were interpolated to 4×4×4 wavevectors, with the long-ranged forces of the Born charges. A mode's diffusivity sums its couplings to the others by the heat flux, and we gave that sum's delta function a Gaussian's standard deviation of 1.6 meV, which is four spacings of the lower half of the modes. The modes have Bose–Einstein statistics, and the structure is frozen at every temperature. Anharmonicity, the long free paths of sound waves, any electrons' heat and a film's interfaces are left out.", "known_error": "It usually reads low, and it failed its check on films. For about 55 bulk oxide glasses at room temperature, it gave a median 0.8 of the measured value, and 0.65 to 1.1 for eight in ten. About a quarter of those were measured as diffusivities, which we multiplied by our own heat capacities. For 19 oxide and nitride films the median was 0.8 too, but that range was 0.5 to 1.6, and it predicted the changes between one laboratory's films no better than assuming none. In–Zn and In–Ga–Zn oxides read 0.45 to 0.75, and no oxide of Hf or Zr could be checked. Other temperatures are nearly unchecked, and the cold values can be much lower still, as Si₃N₄'s was at 100 K.", "at_300_k_w_per_m_k": 0.844, "along_x_y_and_z_at_300_k_w_per_m_k": [0.907, 0.848, 0.777], "by_temperature_w_per_m_k": {"100 K": 0.383, "150 K": 0.556, "200 K": 0.682, "250 K": 0.774, "300 K": 0.844, "400 K": 0.941, "500 K": 1.0, "600 K": 1.04}}, "dielectric_response": {"method": "Perturbation theory in r²SCAN+rVV10 by our DFT code, on a shifted 2×2×2 mesh, with the ions' part from the harmonic modes at Γ. One soft mode can dominate that part in a cell.", "known_error": "These weren't themselves checked against measurements. In 356 oxide cells both constants were a median 2% above those of a method in VASP, whose static constant erred by about 25% against measured oxides. That one was 1.6 to 1.8 times too high for five of nine films with much La or Zr, and only 0.4 to 0.6 of the four highest measured constants, those of Nb₂O₅, SrTa₂O₆, LaLuO₃ and a bismuth borate.", "electronic_dielectric_constant": 2.37, "static_dielectric_constant": 4.31, "mean_born_charges_e": {"B": 2.35, "N": -1.94, "O": -1.69, "Si": 3.14}}, "run_times": ["r²SCAN+rVV10 relaxation, perturbation theory with a field and Allen–Feldman sums in our DFT code (103 atoms): 453 s on 16 vCPUs (AMD EPYC)."]}